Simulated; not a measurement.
{"fragment": "CH3CC", "formula": "C3H3", "face": "IrAl(110)", "about": "Part of a network of reactions for the thermal atomic layer deposition of IrAl on itself. The slab was cut from the crystal at rev-vdW-DF2's lattice (a = 3.006 Å), and is 6.5 Å thick, with its lowest 50% of atoms held and Al and Ir outermost. In rev-vdW-DF2 it had the lowest surface energy, by only 1 to 3%, of 8 endings of 5 low-index faces that aren't polar, each in its smallest cell, at chemical potentials midway between those of the film's equilibria with its two neighbouring solids. In rev-vdW-DF2's tests of this slab with Cl, CO and an adatom, a finer k-mesh than the energies' moved an energy of adsorption by up to 0.04 eV (2.2%), a wider cell (where the site was the same) by 0.02 eV (1.0%), and more held layers by 0.08 eV (4.1%), where the percentages are of those energies' mean size.", "method": "Plane-wave PAW DFT. rev-vdW-DF2 made the structures and vibrations, from starts that learned potentials proposed, and r²SCAN+rVV10, optB88-vdW and RPBE are single points on those structures. optB88-vdW is close kin to rev-vdW-DF2, so their agreement shows little, and RPBE has no dispersion, so it binds large fragments too weakly. A star marks what is adsorbed. Each fragment is alone in its cell on a clean face, where a film that grows is crowded and rough. Energies are electronic, with no zero-point energy unless they say so. The slab is Al32Ir32, with its lowest 32 atoms held, in a cell of 1.02 nm² by 22.5 Å, with a dipole correction. Its k-mesh is 2×2 shifted for structures and 3×3 for energies, which are extrapolated from a Gaussian smearing of 0.2 eV. Each energy had a search for lower electronic states. rev-vdW-DF2's also tested for a magnet, and the other methods have spin only where it found one. Free molecules and solids were relaxed in rev-vdW-DF2 too, in cells and meshes of their own, and each method has one cutoff for them and the slab. Atoms count as bonded within 1.22 times the sum of their covalent radii plus 0.1 Å, and hollows of different stacking aren't told apart. Wavenumbers are with the slab held still, so by the reduced mass the stretch of a bond to one of its atoms is too low, by up to about half where that atom is much the lighter.", "search": "The learned potential PET-MAD relaxed 112 starts, which were made by docking it at random sites. It then tried 64 changes to the lowest. Another learned potential relaxed 144 more starts. DFT relaxed 4 of the proposed structures.", "known_errors": ["Against 9 binding energies of H, O and small molecules on Ru, Rh and Ir, derived from measurements, the mean absolute error was 0.33 eV (29% of the mean size) in rev-vdW-DF2, 0.49 (43%) in r²SCAN+rVV10, 0.33 (29%) in optB88-vdW and 0.29 (25%) in RPBE. In rev-vdW-DF2, all of them were too strong. RPBE's error is mostly that of NH₃ and two alkanes, which it binds too weakly or not at all. In rev-vdW-DF2, 7 differences between them of over 0.2 eV (0.61 on average) were 25% off, and 100% had the right sign. So rev-vdW-DF2 missed our pass mark (0.2 eV and 25%, with differences under 50% off and 85% right in sign). Trends between faces are barely tested. No measured case had a halogen, a precursor or a large ligand, or was on Mo or a compound.", "A random 75 early fragments were searched again, about three times as hard and from another seed. In rev-vdW-DF2 that found a state over 0.1 eV lower (3% of a mean formation energy) in 6 of them, by at most 0.8 eV. The larger ones among them had had about 50 to 65 starts on PET-MAD, where later ones have 112."], "formation_energy_eV": {"reaction": "3 CH4(g) → CH3CC* + 4.5 H2(g)", "rev-vdW-DF2": 3.28, "r²SCAN+rVV10": 3.49, "optB88-vdW": 3.33, "RPBE": 4.2, "range": "0.92 eV, 26% of their mean size (0.21 eV without RPBE)", "signs": "agree"}, "in_rev-vdW-DF2": {"bonded": "C to 2 Al and 1 Ir (×2)", "bonds_to_the_slab_Å": {"C1–Ir(s)": [1.91], "C1–Al(s)": [2.19, 2.19], "C2–Ir(s)": [2.17], "C2–Al(s)": [2.37, 2.37]}, "own_bonds_Å": {"C1–C2": 1.36, "C2–C3": 1.51, "C3–H4": 1.1, "C3–H5": 1.1, "C3–H6": 1.1}, "bader_charge_e": -1.05, "bader_charges_e": {"C1": -0.8, "C2": -0.39, "C3": 0.05, "H4": 0.04, "H5": 0.04, "H6": 0.02}, "work_function_eV": {"clean": 5.22, "with_it": 4.72}, "d_band_centre_of_the_bonded_atoms_when_clean_eV": -1.69, "largest_move_of_a_slab_atom_Å": 0.23, "wavenumbers_cm-1": "88 124 182 298 341 344 447 609 936 992 1024 1332 1405 1414 1445 2943 3013 3018", "poses_and_their_eV_above_it_on_the_structures_mesh": [["C to 1 Al and 2 Ir; C to 1 Al and 1 Ir", -0.02], ["C to 2 Al and 1 Ir (×2)", 0.0], ["C to 1 Al and 2 Ir (×2)", 0.11]], "structure_Å": "C1 0.00 0.00 1.09; C2 -1.07 0.76 1.43; C3 -1.49 1.06 2.85; H4 -1.50 2.15 3.00; H5 -2.52 0.71 3.01; H6 -0.82 0.59 3.58; Al(s) 0.43 1.79 -0.08; Al(s) -1.55 -1.00 -0.08; Ir(s) 1.17 -0.83 -0.17; Ir(s) -2.26 1.60 -0.18"}, "run_times": ["a search for a fragment's poses with the learned potential PET-MAD (70 atoms): 261 s on 16 vCPUs (Intel Xeon).", "relaxations with a learned potential, and not DFT (70 atoms): 18 s on one shared H100.", "rev-vdW-DF2 relaxation of a slab, 5 runs (64 to 70 atoms): 18 to 138 s each on 16 vCPUs (AMD EPYC, Intel Xeon).", "rev-vdW-DF2 single point on a slab, with a search for lower electronic states, 4 runs (64 to 70 atoms): 18 to 173 s each on 16 vCPUs (AMD EPYC).", "r²SCAN+rVV10 single point on a slab, with a search for lower electronic states, 2 runs (64 to 70 atoms): 67 to 236 s each on 16 vCPUs (AMD EPYC, Intel Xeon).", "optB88-vdW single point on a slab, with a search for lower electronic states, 2 runs (64 to 70 atoms): 24 to 88 s each on 16 vCPUs (AMD EPYC, Intel Xeon).", "RPBE single point on a slab, with a search for lower electronic states, 2 runs (64 to 70 atoms): 18 to 34 s each on 16 vCPUs (AMD EPYC).", "rev-vdW-DF2 force constants of an adsorbate by finite differences in the DFT code (70 atoms): 503 s on 16 vCPUs (Intel Xeon)."]}